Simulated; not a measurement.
{"formula": "Cr6AlP", "space_group": "Pm-3", "property": "magnetic moments under pressure", "method": {"name": "r²SCAN, from cells of slightly less and more volume with the shape and atoms relaxed, at 0 K", "program": "dft", "known_error": "In our tests of r²SCAN on three strongly magnetic metals, the net moment's fall with pressure was within 12% of the measured one in two of them, but three times too small in YFe₂, and in 29 crystals whose d ln m/d ln V was 1 or more, another meta-GGA found no magnetic order in half, and typically differed by a factor of two in the rest."}, "notes": ["r²SCAN can give V, Cr or Mn moments that are too large, or that the real metal lacks, and may then make it far too soft. In one test, on ten metals in which a third or more of the atoms were of those elements and had at least 1 μB, three bulk moduli were 24 to 43% below the measured ones, and the rest within 18%.", "The remaining notes are on the crystal's structure and ground state.", "r²SCAN puts the magnetic metals Cr, Fe and Co too low in energy beside many of their compounds, so one that has been made can seem unstable, most of all where that element is among its competing phases.", "r²SCAN can give a metal moments that are too large, or that the real one lacks, and can choose the wrong order."], "caution": "The crystal's structure or ground state is in some doubt; see the notes after the results.", "values": {"log_moment_slope_with_log_volume": 6.85, "hydrostatic_bulk_modulus_GPa": 97.3}, "structure": {"cell": {"a": 4.554}, "sites": [["Cr", "6f", 0.2564, 0, 0.5], ["Al", "1a", 0, 0, 0], ["P", "1b", 0.5, 0.5, 0.5]], "relaxed_in": "r²SCAN", "starting_structure": "a calculated one, made by putting other elements into a structure from the Materials Project or the Crystallography Open Database and relaxing it with the learned potential PET-OMat"}, "ground_state": {"method": "r²SCAN", "program": "dft", "energy_above_hull_meV_per_atom": 164, "magnetic_order": "antiferromagnetic"}, "notes_on_the_results": {"notes": ["With 2% less and more volume (steps of 0.02 in ln V), and the shape and atoms relaxed, in the same magnetic order, the pressure changes by +2.16 and −1.74 GPa, which is a bulk modulus of 97.3 GPa.", "The integral of the spin density's size, which is 1.19 μB per atom, changes by −14.13% when squeezed and by +13.29% when stretched, so d ln m/d ln V is 6.85.", "The remaining notes are on the crystal's structure and ground state.", "In its magnetic order, a distortion strains the crystal by up to 0.6% and shifts atoms by up to 0.01 Å, which is averaged out in the structure that is given."]}, "run_times": {"this_property": ["r²SCAN relaxation in a fixed cell, 5 runs (8 atoms, 1,024 k-points, spin-polarised): from 28 s (1 step) to 78 s (3 steps) on 16 vCPUs (Intel Xeon), summing to 4.3 min."]}}